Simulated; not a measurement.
{"formula": "KSrNbSe4", "space_group": "P2_1/m", "property": "band gap", "method": {"name": "HSE06, without phonons or spin–orbit coupling, but for the values that name the coupling", "program": "dft", "known_error": "In our tests on 150 semiconductors to which it gave 1 to 4 eV, HSE06 missed the measured gap by 0.3 eV on average, and was up to about 1 eV too narrow in ionic ones."}, "notes": ["Coordinates of k are in the reciprocal axes of the conventional cell."], "structure": {"cell": {"a": 7.156, "b": 7.106, "c": 8.966, "beta": 107.79}, "sites": [["K", "2e", 0.2296, 0.25, 0.4329], ["Sr", "2e", 0.2707, 0.25, 0.9483], ["Nb", "2e", 0.7132, 0.25, 0.8065], ["Se", "2e", 0.9037, 0.25, 0.077], ["Se", "2e", 0.9153, 0.25, 0.6377], ["Se", "4f", 0.4905, 0.5115, 0.757]], "relaxed_in": "r²SCAN+rVV10", "starting_structure": "a calculated one from the Alexandria database"}, "values": {"band_gap_eV": 2.35, "gap_type": "direct", "valence_top_at": "Γ", "conduction_bottom_at": "Γ", "least_direct_gap_eV": 2.35, "band_gap_with_spin_orbit_eV": 2.34}, "ground_state": {"method": "r²SCAN+rVV10", "program": "dft", "energy_above_hull_meV_per_atom": 21, "band_gap_eV": 1.85, "magnetic_order": "none"}, "notes_on_the_results": {"notes": ["The valence bands are as high at a point near k = (0.34, 0, 0.17), to within 0.01 eV.", "The gap with spin–orbit coupling is HSE06's, less the 0.01 eV that the coupling takes from the gap in r²SCAN on this structure."]}, "run_times": {"this_property": ["HSE06 single point with band energies (14 atoms, 24 k-points, bands at 4 k-points): 36 s on 16 vCPUs (Intel Xeon).", "r²SCAN single point (14 atoms, 24 k-points): 14 s on 4 vCPUs (Intel Xeon).", "r²SCAN single point (14 atoms, 96 k-points): 19 s on 16 vCPUs (Intel Xeon).", "r²SCAN single point with band energies (14 atoms, 24 k-points, bands at 74 k-points): 17 s on 16 vCPUs (Intel Xeon).", "r²SCAN single point with band energies, 2 runs (14 atoms, 24 k-points): 17 s (bands at 10 k-points) and 21 s (bands at 16 k-points) on 4 vCPUs (Intel Xeon).", "r²SCAN+SOC single point with band energies (14 atoms, 24 k-points, with a search for the band edges over many further k-points): 33 s on 16 vCPUs (Intel Xeon).", "Together these used 31 vCPU-minutes.", "Of these, the runs added for a study of the band edges with spin–orbit coupling (methods run: r²SCAN, r²SCAN+SOC) used 22 vCPU-minutes.", "A calculation may also rest on runs that weren't added for it."]}}